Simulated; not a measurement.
{"material": "amorphous Si₀.₆Al₀.₄N₁.₂ on Ga₂AsSb", "family": "amorphous insulators on silicon, germanium and other cubic channels", "design": {"channel": "Ga2AsSb", "host": "Si", "guest": "Al", "share": 0.4, "nitrogen": 1}, "what": "one periodic stack of amorphous Si₀.₆Al₀.₄N₁.₂ and Ga₂AsSb(001), with two interfaces", "formula": "Al36Ga48As20N116Sb20Si54", "method": "A stack is periodic, with two abrupt interfaces on Ga₂AsSb(001), and has no native oxide, interlayer, hydrogen or fixed charge. Both of the channel's faces end in Ga. The insulator has just enough extra anions to take the electrons of the faces' cut bonds. The channel is an unstrained, ordered cell of eight atoms, and not a random alloy. The insulator was melted and quenched between the faces by the learned potential PET-MAD, with every mass set to 25 u, under restraints that keep the channel whole, its back bonds free of anions, the anions apart and the film unpolarised. Then r²SCAN relaxed it for up to about eight steps at one k-point, with the channel's inner planes held, and lined up the two sides by the potentials at their atoms. The insulator's edges are medians over 6 cells of the glass alone, which PET-MAD quenched and r²SCAN relaxed. They are from PBE0 with 1/ε∞ of exact exchange, in one snapshot of PET-MAD's zero-point and 300 K vibrations. The channel's edges are HSE06's at r²SCAN's lattice, with the valence edge raised as spin–orbit coupling raises r²SCAN's. The code is our DFT code, but for the channel's lattice and spin–orbit shift and the glass's ε∞, which are VASP's.", "check_against_measurements": {"summary": "This method failed its check, against internal photoemission from one group on 12 channels and photoemission from seven groups on silicon. Between channels, a change in the insulator's conduction edge over the channel's valence edge was 0.68 eV off (root mean square), where 0.5 was allowed and predicting no change gives 0.70. A change of insulator was 0.69 eV off for electrons, against 0.64, and 0.87 for holes, against 0.92. Without silica, both were about twice as far off as predicting no change. Against internal photoemission, the conduction edges of insulators other than silica lay 0.5 eV too low on silicon, on average, and 0.5 eV too high on germanium. Barriers for holes were 0.7 eV too high on average, and Al₂O₃'s and HfO₂'s on silicon 0.9 to 2.3 eV too high. Nine of the alloy channels weren't compared, SiGe among them. The channel's gap, which the barrier for electrons subtracts, is unchecked, as are the density, the permittivity and the bonds.", "properties": {}}, "caveats": ["The potential feels no long-range field, and it sets where the ions near the interface end up, and so the interface's dipole. Melting eight pairs again in r²SCAN moved their mean barriers by up to 0.7 eV, and the standard errors leave that out.", "A stack has a gap if r²SCAN gives it over 0.3 eV at its one k-point. The others are averaged in, and the mean is unsound if they are the majority.", "By our own rule, a cell is partly crystallised if its cations' strongest Bragg peak is over half a perfect crystal's. Glassy ones have 0.15 to 0.4 of it, and some lie between.", "The hybrid's gaps of these glasses can miss those of real films by about 2 eV either way. Silica's is 9.9 eV against a measured 8.9 (Afanas'ev and Stesmans, 2000)."], "this_stack": {"electron_barrier_ev": 1.83, "hole_barrier_ev": 2.091, "r2scan_gap_at_one_k_point_ev": 0.96}, "mean_of_all_stacks": {"electron_barrier_ev": 2.107, "hole_barrier_ev": 1.814, "percent_with_a_gap": 70.0}, "partly_crystallised": false, "strongest_bragg_peak_of_the_cations": 0.142, "mean_atom_of_the_channel_faces": {"bonds_to_insulator_anions": 1.812, "bonds_to_insulator_cations": 0.312, "bonds_along_the_face": 0.0, "share_with_under_four_bonds": 0.375}, "largest_force_left_ev_angstrom": 0.058, "quench_ps": 13.8, "structure_from_learned_potential": {"lattice_angstrom": [[11.814, 0.0, 0.0], [0.0, 11.814, 0.0], [0.0, 0.0, 33.58]], "sites_fractional": [["Ga", 0.9967, 0.0234, 0.4346], ["Ga", 0.2046, 0.2257, 0.4476], ["Ga", 0.0141, 0.4541, 0.4492], ["Ga", 0.2644, 0.7769, 0.4314], ["Ga", 0.5357, 0.0661, 0.4511], ["Ga", 0.7735, 0.2642, 0.4396], ["Ga", 0.4771, 0.5002, 0.4294], ["Ga", 0.791, 0.8225, 0.434], ["As", 0.128, 0.369, 0.3955], ["Sb", 0.3714, 0.1309, 0.4027], ["As", 0.1186, 0.8848, 0.3961], ["Sb", 0.3705, 0.6377, 0.3843], ["As", 0.6297, 0.3825, 0.4001], ["Sb", 0.8735, 0.1388, 0.3861], ["As", 0.6205, 0.8942, 0.3997], ["Sb", 0.8869, 0.6258, 0.4075], ["Ga", 0.0185, 0.2564, 0.3487], ["Ga", 0.2452, 0.0049, 0.3532], ["Ga", 0.0065, 0.7468, 0.354], ["Ga", 0.2364, 0.496, 0.3499], ["Ga", 0.5085, 0.2524, 0.3547], ["Ga", 0.7372, 0.9999, 0.3508], ["Ga", 0.5244, 0.7616, 0.3509], ["Ga", 0.7474, 0.5108, 0.3556], ["As", 0.125, 0.125, 0.3078], ["Sb", 0.375, 0.375, 0.3078], ["As", 0.125, 0.625, 0.3078], ["Sb", 0.375, 0.875, 0.3078], ["As", 0.625, 0.125, 0.3078], ["Sb", 0.875, 0.375, 0.3078], ["As", 0.625, 0.625, 0.3078], ["Sb", 0.875, 0.875, 0.3078], ["Ga", 0.0087, 0.0, 0.2639], ["Ga", 0.2413, 0.25, 0.2639], ["Ga", 0.0087, 0.5, 0.2639], ["Ga", 0.2413, 0.75, 0.2639], ["Ga", 0.5087, 0.0, 0.2639], ["Ga", 0.7413, 0.25, 0.2639], ["Ga", 0.5087, 0.5, 0.2639], ["Ga", 0.7413, 0.75, 0.2639], ["As", 0.125, 0.375, 0.2199], ["Sb", 0.375, 0.125, 0.2199], ["As", 0.125, 0.875, 0.2199], ["Sb", 0.375, 0.625, 0.2199], ["As", 0.625, 0.375, 0.2199], ["Sb", 0.875, 0.125, 0.2199], ["As", 0.625, 0.875, 0.2199], ["Sb", 0.875, 0.625, 0.2199], ["Ga", 0.0087, 0.25, 0.1759], ["Ga", 0.2413, 0.0, 0.1759], ["Ga", 0.0087, 0.75, 0.1759], ["Ga", 0.2413, 0.5, 0.1759], ["Ga", 0.5087, 0.25, 0.1759], ["Ga", 0.7413, 0.0, 0.1759], ["Ga", 0.5087, 0.75, 0.1759], ["Ga", 0.7413, 0.5, 0.1759], ["As", 0.125, 0.125, 0.1319], ["Sb", 0.375, 0.375, 0.1319], ["As", 0.125, 0.625, 0.1319], ["Sb", 0.375, 0.875, 0.1319], ["As", 0.625, 0.125, 0.1319], ["Sb", 0.875, 0.375, 0.1319], ["As", 0.625, 0.625, 0.1319], ["Sb", 0.875, 0.875, 0.1319], ["Ga", 0.0257, 0.9904, 0.0893], ["Ga", 0.2362, 0.2534, 0.0879], ["Ga", 0.0082, 0.5039, 0.0876], ["Ga", 0.2467, 0.7501, 0.0858], ["Ga", 0.5059, 0.9985, 0.0876], ["Ga", 0.7404, 0.2491, 0.0887], ["Ga", 0.5024, 0.5087, 0.088], ["Ga", 0.7359, 0.7563, 0.0858], ["As", 0.1095, 0.3644, 0.0454], ["Sb", 0.3734, 0.1269, 0.0431], ["As", 0.1197, 0.8656, 0.0417], ["Sb", 0.3932, 0.64, 0.0383], ["As", 0.6161, 0.3761, 0.0469], ["Sb", 0.8855, 0.1213, 0.0485], ["As", 0.6086, 0.8708, 0.0414], ["Sb", 0.888, 0.6465, 0.0412], ["Ga", 0.8463, 0.245, 0.9871], ["Ga", 0.2318, 0.9991, 0.0017], ["Ga", 0.0382, 0.6977, 0.9763], ["Ga", 0.2232, 0.5133, 0.0189], ["Ga", 0.5267, 0.2332, 0.9985], ["Ga", 0.7274, 0.015, 0.0097], ["Ga", 0.5504, 0.7346, 0.9747], ["Ga", 0.7704, 0.476, 0.0142], ["N", 0.7283, 0.5942, 0.8968], ["N", 0.8693, 0.9387, 0.4698], ["Si", 0.1371, 0.7346, 0.8629], ["Al", 0.3075, 0.0015, 0.8362], ["N", 0.5883, 0.4747, 0.6802], ["Si", 0.9036, 0.14, 0.8914], ["N", 0.6295, 0.9268, 0.8922], ["N", 0.4047, 0.621, 0.667], ["N", 0.2104, 0.3417, 0.5889], ["Si", 0.8513, 0.5993, 0.7518], ["N", 0.3476, 0.7965, 0.4733], ["N", 0.7984, 0.1641, 0.5988], ["N", 0.4833, 0.8166, 0.631], ["Al", 0.1738, 0.8545, 0.5612], ["N", 0.2799, 0.5715, 0.606], ["Si", 0.9741, 0.1726, 0.779], ["Si", 0.2097, 0.2979, 0.6453], ["Si", 0.2699, 0.4579, 0.4941], ["Al", 0.7908, 0.371, 0.9177], ["Si", 0.5365, 0.2809, 0.9127], ["Si", 0.4478, 0.5508, 0.5225], ["N", 0.47, 0.061, 0.5017], ["N", 0.7591, 0.9976, 0.9535], ["N", 0.1932, 0.4408, 0.7416], ["Si", 0.3614, 0.5696, 0.7795], ["N", 0.9136, 0.3351, 0.4679], ["Al", 0.1108, 0.083, 0.5257], ["Si", 0.8901, 0.7911, 0.8555], ["Si", 0.2348, 0.9185, 0.7174], ["N", 0.4485, 0.3076, 0.8719], ["N", 0.5285, 0.6002, 0.9434], ["N", 0.875, 0.5515, 0.632], ["N", 0.9672, 0.045, 0.8038], ["N", 0.683, 0.6671, 0.8249], ["Al", 0.4726, 0.7901, 0.763], ["Al", 0.7705, 0.4733, 0.6644], ["N", 0.1873, 0.7095, 0.5358], ["N", 0.4064, 0.7949, 0.9427], ["N", 0.0903, 0.2378, 0.6693], ["N", 0.5987, 0.8663, 0.7832], ["N", 0.7622, 0.7821, 0.667], ["N", 0.5795, 0.2625, 0.6696], ["N", 0.2743, 0.421, 0.6678], ["Al", 0.9568, 0.873, 0.5118], ["N", 0.4006, 0.2765, 0.7228], ["Si", 0.7785, 0.0505, 0.4867], ["N", 0.1893, 0.204, 0.924], ["N", 0.9843, 0.7713, 0.6787], ["N", 0.0578, 0.9493, 0.5446], ["Si", 0.3157, 0.3972, 0.7186], ["N", 0.1788, 0.9209, 0.6704], ["Al", 0.1975, 0.0931, 0.6731], ["N", 0.2841, 0.0576, 0.7212], ["N", 0.6171, 0.1576, 0.9039], ["N", 0.8553, 0.4416, 0.8701], ["N", 0.9082, 0.6486, 0.8447], ["Al", 0.7044, 0.7116, 0.7129], ["Si", 0.6069, 0.5245, 0.9098], ["N", 0.7035, 0.7645, 0.9566], ["Al", 0.9879, 0.808, 0.7362], ["N", 0.7981, 0.5761, 0.7051], ["N", 0.6779, 0.1754, 0.9893], ["Al", 0.5536, 0.3538, 0.7208], ["N", 0.5495, 0.7016, 0.7173], ["N", 0.2969, 0.1871, 0.6465], ["Si", 0.3315, 0.768, 0.521], ["N", 0.8468, 0.8118, 0.9055], ["Si", 0.1985, 0.2078, 0.826], ["Si", 0.2208, 0.2569, 0.5388], ["Al", 0.1896, 0.5287, 0.9234], ["N", 0.8062, 0.5845, 0.5534], ["Al", 0.879, 0.6611, 0.6668], ["Si", 0.2192, 0.7794, 0.7802], ["N", 0.5345, 0.5208, 0.8631], ["N", 0.4795, 0.7399, 0.8736], ["Si", 0.725, 0.8819, 0.9266], ["N", 0.0409, 0.544, 0.5635], ["N", 0.1086, 0.2368, 0.7851], ["Si", 0.8273, 0.0507, 0.7271], ["N", 0.1705, 0.654, 0.6747], ["Si", 0.8993, 0.5188, 0.5849], ["N", 0.1388, 0.854, 0.7476], ["Al", 0.7751, 0.0406, 0.6321], ["N", 0.2418, 0.0025, 0.9434], ["Si", 0.1181, 0.7886, 0.6583], ["N", 0.1319, 0.5633, 0.9759], ["N", 0.9984, 0.6431, 0.7513], ["N", 0.3997, 0.0356, 0.8816], ["Si", 0.3701, 0.0264, 0.5403], ["N", 0.0029, 0.0331, 0.9058], ["N", 0.8757, 0.2681, 0.7976], ["N", 0.9632, 0.3749, 0.7334], ["N", 0.3946, 0.5192, 0.4747], ["Si", 0.7847, 0.563, 0.8434], ["Si", 0.9737, 0.23, 0.4954], ["N", 0.1951, 0.3316, 0.8571], ["N", 0.0596, 0.4581, 0.8094], ["Al", 0.4549, 0.1641, 0.8466], ["N", 0.7, 0.0188, 0.5319], ["Si", 0.4979, 0.5722, 0.7013], ["N", 0.4647, 0.3922, 0.603], ["N", 0.6721, 0.9279, 0.6046], ["N", 0.6903, 0.3859, 0.611], ["N", 0.315, 0.894, 0.5474], ["Al", 0.0461, 0.9895, 0.8454], ["N", 0.891, 0.9249, 0.7202], ["N", 0.3801, 0.8607, 0.719], ["Al", 0.9911, 0.879, 0.9181], ["Al", 0.439, 0.7684, 0.6798], ["N", 0.747, 0.0917, 0.6859], ["N", 0.1325, 0.5227, 0.4847], ["Si", 0.8807, 0.8756, 0.6733], ["N", 0.1008, 0.7881, 0.6062], ["Si", 0.0833, 0.3762, 0.7651], ["Si", 0.6544, 0.0576, 0.8691], ["N", 0.8626, 0.147, 0.5133], ["Si", 0.8135, 0.3018, 0.6138], ["N", 0.8148, 0.8677, 0.8224], ["Al", 0.4593, 0.6848, 0.6], ["Al", 0.9378, 0.3471, 0.8377], ["Si", 0.8264, 0.3625, 0.7632], ["Si", 0.5618, 0.1002, 0.5386], ["Si", 0.7153, 0.2325, 0.6907], ["N", 0.2551, 0.1182, 0.5406], ["N", 0.4469, 0.2363, 0.9501], ["N", 0.6928, 0.7549, 0.5307], ["N", 0.4789, 0.0357, 0.6668], ["N", 0.3368, 0.4667, 0.5398], ["Al", 0.0553, 0.3741, 0.57], ["N", 0.935, 0.1536, 0.729], ["N", 0.8017, 0.0742, 0.8606], ["N", 0.0684, 0.2475, 0.536], ["N", 0.4501, 0.6687, 0.8013], ["N", 0.5835, 0.5097, 0.5343], ["N", 0.9089, 0.3722, 0.585], ["Al", 0.4787, 0.8932, 0.8978], ["Si", 0.1088, 0.2975, 0.8976], ["Al", 0.0211, 0.6131, 0.805], ["Al", 0.5096, 0.9683, 0.6191], ["Al", 0.4381, 0.1863, 0.6686], ["Si", 0.4328, 0.9982, 0.7112], ["N", 0.9939, 0.2391, 0.8727], ["N", 0.7896, 0.7304, 0.7576], ["N", 0.1006, 0.8105, 0.9463], ["N", 0.3304, 0.1567, 0.8102], ["Si", 0.5484, 0.6491, 0.8397], ["N", 0.7484, 0.0463, 0.7721], ["N", 0.9631, 0.7134, 0.5062], ["Si", 0.6601, 0.6201, 0.5566], ["N", 0.3381, 0.5356, 0.9045], ["N", 0.1215, 0.5859, 0.8759], ["Si", 0.7087, 0.1301, 0.9421], ["Si", 0.7607, 0.1589, 0.5507], ["Si", 0.3297, 0.4403, 0.5887], ["N", 0.0705, 0.1281, 0.4715], ["Si", 0.7974, 0.6808, 0.9289], ["Si", 0.6035, 0.0161, 0.7817], ["Al", 0.9752, 0.8956, 0.5925], ["Al", 0.6468, 0.7843, 0.6289], ["N", 0.9071, 0.9599, 0.6342], ["Al", 0.9939, 0.4755, 0.9643], ["N", 0.2731, 0.6614, 0.755], ["Si", 0.4233, 0.6602, 0.9157], ["Al", 0.3573, 0.7608, 0.8406], ["N", 0.0275, 0.8395, 0.8633], ["Si", 0.7187, 0.8868, 0.5576], ["Si", 0.7162, 0.7862, 0.7963], ["N", 0.9258, 0.6123, 0.9398], ["N", 0.497, 0.06, 0.7508], ["N", 0.4293, 0.6828, 0.5438], ["Si", 0.4056, 0.4507, 0.8655], ["N", 0.8176, 0.4967, 0.7874], ["N", 0.2531, 0.3139, 0.4923], ["N", 0.3213, 0.8693, 0.8033], ["N", 0.5787, 0.0831, 0.8268], ["Si", 0.1817, 0.4701, 0.839], ["N", 0.8623, 0.8466, 0.5574], ["Al", 0.5929, 0.3746, 0.5644], ["N", 0.8288, 0.2105, 0.9287], ["N", 0.8538, 0.4019, 0.9728], ["N", 0.6328, 0.2287, 0.5431], ["N", 0.6899, 0.1219, 0.456], ["Si", 0.8377, 0.7125, 0.5343], ["N", 0.4744, 0.0559, 0.5757], ["N", 0.7072, 0.3146, 0.7346], ["N", 0.1732, 0.0724, 0.8547], ["N", 0.8336, 0.3078, 0.6665], ["Al", 0.3689, 0.1532, 0.7568], ["Al", 0.3426, 0.1375, 0.927], ["Si", 0.2756, 0.5677, 0.6564], ["Al", 0.2513, 0.8434, 0.933], ["Si", 0.5675, 0.3846, 0.6396], ["Al", 0.9707, 0.5442, 0.8896], ["N", 0.4268, 0.4916, 0.7387], ["Si", 0.9668, 0.2673, 0.6966], ["N", 0.635, 0.3861, 0.9221], ["N", 0.3196, 0.489, 0.8221], ["N", 0.2544, 0.7957, 0.8806], ["Al", 0.1525, 0.6419, 0.5867], ["N", 0.6131, 0.6518, 0.6024], ["Si", 0.1449, 0.0751, 0.9107], ["N", 0.1435, 0.7071, 0.8142], ["Al", 0.1477, 0.5992, 0.728], ["Si", 0.0778, 0.6239, 0.517], ["N", 0.0688, 0.4183, 0.9206], ["Si", 0.8292, 0.0129, 0.8136]]}, "structure_after_r2scan": {"lattice_angstrom": [[11.814, 0.0, 0.0], [0.0, 11.814, 0.0], [0.0, 0.0, 33.58]], "sites_fractional": [["Ga", 0.9916, 0.0118, 0.4337], ["Ga", 0.1988, 0.2142, 0.4474], ["Ga", 0.0086, 0.4417, 0.4486], ["Ga", 0.2627, 0.77, 0.4302], ["Ga", 0.5298, 0.0529, 0.4504], ["Ga", 0.7681, 0.2544, 0.4397], ["Ga", 0.471, 0.4931, 0.4279], ["Ga", 0.787, 0.8113, 0.4331], ["As", 0.1256, 0.3614, 0.3953], ["Sb", 0.3676, 0.1255, 0.403], ["As", 0.1162, 0.879, 0.3959], ["Sb", 0.3687, 0.6337, 0.3831], ["As", 0.6274, 0.3774, 0.4004], ["Sb", 0.8714, 0.1332, 0.3865], ["As", 0.6191, 0.8881, 0.3992], ["Sb", 0.8848, 0.6183, 0.4072], ["Ga", 0.0147, 0.2521, 0.3484], ["Ga", 0.2426, 0.0025, 0.3529], ["Ga", 0.0035, 0.7423, 0.3537], ["Ga", 0.2328, 0.4917, 0.3497], ["Ga", 0.505, 0.2498, 0.3548], ["Ga", 0.7349, 0.9971, 0.3505], ["Ga", 0.5223, 0.7587, 0.3501], ["Ga", 0.7446, 0.5079, 0.3554], ["As", 0.125, 0.125, 0.3078], ["Sb", 0.375, 0.375, 0.3078], ["As", 0.125, 0.625, 0.3078], ["Sb", 0.375, 0.875, 0.3078], ["As", 0.625, 0.125, 0.3078], ["Sb", 0.875, 0.375, 0.3078], ["As", 0.625, 0.625, 0.3078], ["Sb", 0.875, 0.875, 0.3078], ["Ga", 0.0087, 0.0, 0.2639], ["Ga", 0.2413, 0.25, 0.2639], ["Ga", 0.0087, 0.5, 0.2639], ["Ga", 0.2413, 0.75, 0.2639], ["Ga", 0.5087, 0.0, 0.2639], ["Ga", 0.7413, 0.25, 0.2639], ["Ga", 0.5087, 0.5, 0.2639], ["Ga", 0.7413, 0.75, 0.2639], ["As", 0.125, 0.375, 0.2199], ["Sb", 0.375, 0.125, 0.2199], ["As", 0.125, 0.875, 0.2199], ["Sb", 0.375, 0.625, 0.2199], ["As", 0.625, 0.375, 0.2199], ["Sb", 0.875, 0.125, 0.2199], ["As", 0.625, 0.875, 0.2199], ["Sb", 0.875, 0.625, 0.2199], ["Ga", 0.0087, 0.25, 0.1759], ["Ga", 0.2413, 0.0, 0.1759], ["Ga", 0.0087, 0.75, 0.1759], ["Ga", 0.2413, 0.5, 0.1759], ["Ga", 0.5087, 0.25, 0.1759], ["Ga", 0.7413, 0.0, 0.1759], ["Ga", 0.5087, 0.75, 0.1759], ["Ga", 0.7413, 0.5, 0.1759], ["As", 0.125, 0.125, 0.1319], ["Sb", 0.375, 0.375, 0.1319], ["As", 0.125, 0.625, 0.1319], ["Sb", 0.375, 0.875, 0.1319], ["As", 0.625, 0.125, 0.1319], ["Sb", 0.875, 0.375, 0.1319], ["As", 0.625, 0.625, 0.1319], ["Sb", 0.875, 0.875, 0.1319], ["Ga", 0.0273, 0.9889, 0.0896], ["Ga", 0.2371, 0.2505, 0.0882], ["Ga", 0.009, 0.5023, 0.0878], ["Ga", 0.2481, 0.749, 0.0855], ["Ga", 0.5069, 0.9966, 0.0877], ["Ga", 0.7422, 0.2456, 0.0883], ["Ga", 0.5054, 0.5051, 0.0878], ["Ga", 0.7357, 0.756, 0.0862], ["As", 0.1048, 0.3572, 0.0462], ["Sb", 0.3673, 0.1187, 0.0425], ["As", 0.1131, 0.8567, 0.0424], ["Sb", 0.3901, 0.6305, 0.0372], ["As", 0.6119, 0.3673, 0.0461], ["Sb", 0.8851, 0.1146, 0.0476], ["As", 0.6043, 0.863, 0.0424], ["Sb", 0.8854, 0.6391, 0.0403], ["Ga", 0.8351, 0.2314, 0.9865], ["Ga", 0.2238, 0.9871, 0.001], ["Ga", 0.0263, 0.6794, 0.9754], ["Ga", 0.2176, 0.5036, 0.0178], ["Ga", 0.5185, 0.2216, 0.9977], ["Ga", 0.7234, 0.0037, 0.011], ["Ga", 0.5352, 0.7126, 0.9749], ["Ga", 0.7655, 0.4673, 0.0137], ["N", 0.7153, 0.5773, 0.896], ["N", 0.8632, 0.9254, 0.469], ["Si", 0.1237, 0.7131, 0.862], ["Al", 0.2953, 0.985, 0.8355], ["N", 0.5714, 0.4527, 0.681], ["Si", 0.8928, 0.1224, 0.8908], ["N", 0.6176, 0.9085, 0.8929], ["N", 0.3918, 0.6032, 0.6677], ["N", 0.2041, 0.3247, 0.5883], ["Si", 0.8397, 0.5781, 0.7494], ["N", 0.3431, 0.7803, 0.473], ["N", 0.7915, 0.1462, 0.5979], ["N", 0.4743, 0.7986, 0.6301], ["Al", 0.1672, 0.8381, 0.5606], ["N", 0.272, 0.5543, 0.6052], ["Si", 0.9637, 0.1527, 0.7786], ["Si", 0.202, 0.2793, 0.6443], ["Si", 0.2644, 0.4435, 0.4935], ["Al", 0.7799, 0.3534, 0.9173], ["Si", 0.5269, 0.2621, 0.9114], ["Si", 0.4425, 0.5342, 0.5215], ["N", 0.4635, 0.0455, 0.5013], ["N", 0.7481, 0.98, 0.9541], ["N", 0.1824, 0.4202, 0.7407], ["Si", 0.3478, 0.5517, 0.7791], ["N", 0.9098, 0.3226, 0.468], ["Al", 0.1054, 0.0672, 0.5249], ["Si", 0.8787, 0.7725, 0.8556], ["Si", 0.2262, 0.8982, 0.7165], ["N", 0.4391, 0.2881, 0.8705], ["N", 0.5161, 0.5816, 0.9417], ["N", 0.8724, 0.5344, 0.6307], ["N", 0.9576, 0.0252, 0.8037], ["N", 0.6711, 0.6475, 0.8242], ["Al", 0.4682, 0.767, 0.7606], ["Al", 0.7685, 0.452, 0.6614], ["N", 0.1816, 0.6944, 0.5351], ["N", 0.3942, 0.7765, 0.9418], ["N", 0.0828, 0.2172, 0.6686], ["N", 0.5893, 0.8466, 0.7822], ["N", 0.7529, 0.7642, 0.666], ["N", 0.5724, 0.2414, 0.6681], ["N", 0.2645, 0.4024, 0.6672], ["Al", 0.9505, 0.8586, 0.5109], ["N", 0.3931, 0.2582, 0.7218], ["Si", 0.7721, 0.0378, 0.4853], ["N", 0.1779, 0.1874, 0.9238], ["N", 0.9747, 0.7524, 0.6773], ["N", 0.0519, 0.9337, 0.5441], ["Si", 0.3064, 0.3787, 0.718], ["N", 0.1712, 0.9015, 0.6694], ["Al", 0.19, 0.0744, 0.6723], ["N", 0.276, 0.0376, 0.7204], ["N", 0.6085, 0.1391, 0.9035], ["N", 0.8435, 0.424, 0.8693], ["N", 0.8964, 0.6303, 0.8445], ["Al", 0.6941, 0.6904, 0.711], ["Si", 0.5943, 0.5057, 0.9086], ["N", 0.6903, 0.7446, 0.957], ["Al", 0.9792, 0.7875, 0.7343], ["N", 0.7865, 0.556, 0.7025], ["N", 0.6696, 0.1615, 0.9892], ["Al", 0.5452, 0.3307, 0.719], ["N", 0.5399, 0.6812, 0.7165], ["N", 0.2892, 0.1683, 0.6458], ["Si", 0.3254, 0.7529, 0.5204], ["N", 0.8338, 0.7941, 0.9056], ["Si", 0.1877, 0.1895, 0.8256], ["Si", 0.2145, 0.2411, 0.5386], ["Al", 0.1794, 0.5093, 0.9226], ["N", 0.8002, 0.5697, 0.5526], ["Al", 0.8682, 0.6442, 0.665], ["Si", 0.2038, 0.7615, 0.7802], ["N", 0.522, 0.5026, 0.8619], ["N", 0.4685, 0.7227, 0.8726], ["Si", 0.7125, 0.8638, 0.9277], ["N", 0.0346, 0.5271, 0.5622], ["N", 0.0981, 0.2174, 0.7847], ["Si", 0.8181, 0.0301, 0.7263], ["N", 0.1591, 0.6342, 0.6737], ["Si", 0.8938, 0.5022, 0.5833], ["N", 0.1283, 0.8352, 0.7461], ["Al", 0.7667, 0.0222, 0.6309], ["N", 0.2316, 0.9857, 0.9425], ["Si", 0.1088, 0.7693, 0.6571], ["N", 0.1227, 0.5463, 0.9746], ["N", 0.9864, 0.6231, 0.7493], ["N", 0.3886, 0.0175, 0.8809], ["Si", 0.3639, 0.0105, 0.54], ["N", 0.9925, 0.016, 0.9054], ["N", 0.8651, 0.2489, 0.7967], ["N", 0.9537, 0.3538, 0.7325], ["N", 0.3896, 0.5023, 0.4739], ["Si", 0.772, 0.5471, 0.8444], ["Si", 0.9684, 0.2158, 0.495], ["N", 0.1839, 0.3132, 0.8565], ["N", 0.0473, 0.4383, 0.8085], ["Al", 0.4448, 0.1431, 0.8459], ["N", 0.6936, 0.0044, 0.531], ["Si", 0.4841, 0.5521, 0.7015], ["N", 0.4586, 0.3757, 0.6024], ["N", 0.6637, 0.9103, 0.6034], ["N", 0.6849, 0.3703, 0.6119], ["N", 0.309, 0.878, 0.5476], ["Al", 0.0349, 0.9717, 0.846], ["N", 0.8818, 0.9045, 0.7195], ["N", 0.3721, 0.8405, 0.7188], ["Al", 0.9789, 0.8621, 0.9185], ["Al", 0.4297, 0.7494, 0.6786], ["N", 0.7392, 0.0712, 0.6848], ["N", 0.1277, 0.5088, 0.4839], ["Si", 0.8718, 0.8572, 0.6723], ["N", 0.0923, 0.7705, 0.6052], ["Si", 0.0729, 0.3562, 0.7643], ["Si", 0.6445, 0.0377, 0.869], ["N", 0.8563, 0.1331, 0.5125], ["Si", 0.8078, 0.2831, 0.6128], ["N", 0.8041, 0.8474, 0.8217], ["Al", 0.4532, 0.6697, 0.5979], ["Al", 0.9255, 0.3293, 0.8367], ["Si", 0.8165, 0.3422, 0.7617], ["Si", 0.5551, 0.085, 0.538], ["Si", 0.7079, 0.2119, 0.6894], ["N", 0.2497, 0.1028, 0.5402], ["N", 0.4379, 0.2183, 0.949], ["N", 0.6863, 0.7388, 0.5301], ["N", 0.4703, 0.0154, 0.6665], ["N", 0.332, 0.4505, 0.5393], ["Al", 0.0489, 0.358, 0.569], ["N", 0.9254, 0.1335, 0.7286], ["N", 0.7916, 0.0541, 0.8601], ["N", 0.0625, 0.2312, 0.5358], ["N", 0.4377, 0.652, 0.8002], ["N", 0.5778, 0.4931, 0.5339], ["N", 0.9017, 0.3552, 0.5838], ["Al", 0.467, 0.8747, 0.8976], ["Si", 0.0971, 0.2797, 0.897], ["Al", 0.0049, 0.5932, 0.8033], ["Al", 0.5013, 0.9504, 0.6183], ["Al", 0.4306, 0.1658, 0.667], ["Si", 0.4232, 0.9787, 0.7109], ["N", 0.9826, 0.2213, 0.8717], ["N", 0.7769, 0.7082, 0.7562], ["N", 0.0881, 0.7981, 0.9481], ["N", 0.3195, 0.1378, 0.8094], ["Si", 0.5358, 0.6311, 0.8387], ["N", 0.7386, 0.026, 0.7713], ["N", 0.9572, 0.6988, 0.5058], ["Si", 0.6539, 0.6042, 0.5555], ["N", 0.327, 0.5157, 0.9037], ["N", 0.1102, 0.5644, 0.8746], ["Si", 0.6991, 0.1128, 0.9422], ["Si", 0.754, 0.1432, 0.5497], ["Si", 0.3234, 0.4239, 0.5879], ["N", 0.065, 0.1145, 0.4712], ["Si", 0.7853, 0.6627, 0.9286], ["Si", 0.5938, 0.9964, 0.7813], ["Al", 0.9682, 0.8789, 0.5914], ["Al", 0.6383, 0.7674, 0.6278], ["N", 0.8984, 0.9411, 0.6332], ["Al", 0.9844, 0.4582, 0.9641], ["N", 0.2572, 0.6425, 0.7558], ["Si", 0.4107, 0.6423, 0.9143], ["Al", 0.3456, 0.7443, 0.8401], ["N", 0.016, 0.821, 0.8643], ["Si", 0.7113, 0.8712, 0.5565], ["Si", 0.7064, 0.7655, 0.795], ["N", 0.9147, 0.5947, 0.9389], ["N", 0.4872, 0.0407, 0.7506], ["N", 0.4228, 0.6659, 0.5428], ["Si", 0.3932, 0.4316, 0.8646], ["N", 0.8074, 0.4766, 0.785], ["N", 0.2458, 0.2999, 0.4924], ["N", 0.3009, 0.8523, 0.8044], ["N", 0.5695, 0.0626, 0.8266], ["Si", 0.1688, 0.4511, 0.8383], ["N", 0.855, 0.832, 0.5563], ["Al", 0.5864, 0.359, 0.5642], ["N", 0.819, 0.1932, 0.9282], ["N", 0.8434, 0.3875, 0.9721], ["N", 0.6261, 0.2133, 0.5431], ["N", 0.6837, 0.1107, 0.4553], ["Si", 0.8317, 0.6976, 0.5335], ["N", 0.4684, 0.04, 0.5753], ["N", 0.698, 0.2927, 0.7333], ["N", 0.1621, 0.0556, 0.8547], ["N", 0.8279, 0.2879, 0.6656], ["Al", 0.3597, 0.1349, 0.7559], ["Al", 0.3323, 0.1204, 0.9263], ["Si", 0.2654, 0.5491, 0.6555], ["Al", 0.2391, 0.8241, 0.9327], ["Si", 0.5594, 0.3665, 0.6396], ["Al", 0.9603, 0.524, 0.8893], ["N", 0.4125, 0.4746, 0.7389], ["Si", 0.9587, 0.2461, 0.6959], ["N", 0.6243, 0.368, 0.9208], ["N", 0.3065, 0.4714, 0.8214], ["N", 0.2421, 0.767, 0.8813], ["Al", 0.1453, 0.6255, 0.5856], ["N", 0.6063, 0.6352, 0.6014], ["Si", 0.1347, 0.0585, 0.9103], ["N", 0.1226, 0.6912, 0.8131], ["Al", 0.1361, 0.5792, 0.7271], ["Si", 0.0724, 0.6091, 0.5158], ["N", 0.0565, 0.4001, 0.92], ["Si", 0.819, 0.9931, 0.8129]]}, "definitions": "The barrier for holes is the channel's valence edge less the insulator's, and that for electrons is the insulator's conduction edge less the channel's. By our own rule, the glass's valence edge passes over one filled level for every 20 anions, which in oxides usually puts it 0.2 to 0.7 eV under the highest, and with nitrogen can put it further. Its conduction edge passes over up to as many empty levels that are spread over fewer than ten atoms.", "run_times": ["r²SCAN and HSE06 on the channel's crystal in our DFT code (8 atoms): 91 s on 16 vCPUs (AMD EPYC).", "melt, quench and vibrations of the glass with PET-MAD, 6 runs (132 atoms): 2,128 to 2,859 s each on 4 vCPUs (AMD EPYC).", "r²SCAN relaxation of the glass in our DFT code, 6 runs (132 atoms): 145 to 733 s each on 16 vCPUs (AMD EPYC, Intel Xeon).", "levels of the glass in our DFT code, once with HSE06 and twice with dielectric-dependent PBE0, 6 runs (132 atoms): 149 to 618 s each on 16 vCPUs (AMD EPYC, Intel Xeon).", "melt and quench of the insulator on the channel with PET-MAD, 10 runs (294 atoms): 868 to 2,334 s each on 16 vCPUs (AMD EPYC, Intel Xeon).", "r²SCAN relaxation of the stack in our DFT code, 10 runs (294 atoms): 242 to 517 s each on 16 vCPUs (Intel Xeon)."]}